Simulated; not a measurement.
{"formula": "YAg2F6", "space_group": "C2/m", "property": "band gap", "method": {"name": "HSE06, without phonons or spin–orbit coupling", "program": "dft", "known_error": "We have no test on such magnets, and in our tests on 44 magnetic insulators of 3d metals HSE06 missed the measured gap by 0.7 eV on average."}, "notes": ["The least direct gap is taken within one spin.", "HSE06's band edges were sought on its k-mesh, at points where the ground state's bands lie at or near their edges, and where its own levels pointed to a narrower gap. So a place that symmetry doesn't fix is usually taken from those bands, and is only rough.", "Coordinates of k are in the reciprocal axes of the conventional cell.", "The remaining notes are on the crystal's structure and ground state.", "r²SCAN can choose the wrong magnetic order, or give one to a crystal that really has none."], "caution": "The crystal's structure or ground state is in some doubt; see the notes after the results.", "structure": {"cell": {"a": 12.171, "b": 3.944, "c": 7.149, "beta": 124.89}, "sites": [["Ag", "4i", 0.1753, 0, 0.6305], ["Y", "2a", 0, 0, 0], ["F", "4i", 0.0237, 0, 0.7069], ["F", "4i", 0.2035, 0, 0.3305], ["F", "4i", 0.3864, 0, 0.9633]], "relaxed_in": "r²SCAN", "starting_structure": "a calculated one from the Alexandria database"}, "values": {"band_gap_eV": 0.86, "gap_type": "indirect, but nearly direct", "valence_top_at": "near k = (1, 0.3, 0)", "conduction_bottom_at": "zone-boundary point k = (1, 0, 0)", "least_direct_gap_eV": 0.89, "least_direct_gap_at": "near k = (1, 0.17, 0)", "sizes_of_the_largest_moments_within_atomic_spheres_μB": {"Ag": 0.33, "F": 0.11}}, "ground_state": {"method": "r²SCAN", "program": "dft", "energy_above_hull_meV_per_atom": 95, "band_gap_eV": 0.39, "magnetic_order": "ferromagnetic", "kind_of_order_is_decided_in_this_method": false}, "notes_on_the_results": {"notes": ["Both edges belong to the minority spin.", "The remaining notes are on the crystal's structure and ground state.", "The magnetic order is undecided, since the lowest states are too close to rank with confidence.", "The gap depends on the order: in r²SCAN and on the same k-points, another state, with opposed spins and no net moment, has a gap that is 0.09 eV wider."]}, "run_times": {"this_property": ["HSE06 single point with band energies, 2 runs (9 atoms, 72 k-points, bands at 5 k-points, spin-polarised): 28 to 32 s each on 16 vCPUs (AMD EPYC).", "PBEsol+U single point, 2 runs (9 atoms, 24 k-points, spin-polarised): 6 s each on 4 vCPUs (AMD EPYC).", "PBEsol+U search for the lowest filling of the orbitals (9 atoms, 24 k-points, spin-polarised, light settings): 5 s on 4 vCPUs (AMD EPYC).", "Together these used 17 vCPU-minutes."]}}